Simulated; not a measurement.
{"formula": "Ti2Ge", "space_group": "Pnma", "property": "electric field gradients and quadrupole couplings", "method": {"name": "r²SCAN", "program": "dft", "known_error": "In our tests on 74 crystals, none a known magnet or with a U, 83 quadrupole couplings lay typically 10% from the measured ones, but small ones can be far off, and in four salts with nearly degenerate d orbitals Fe's Mössbauer splittings were mostly 1.6 to 3 times too large."}, "notes": ["The gradients are for atoms at rest. Vzz is the tensor's principal value of largest size. A coupling is the size of eQVzz/h, for the isotope's tabulated quadrupole moment Q (Stone, IAEA, INDC(NDS)-0833, 2021). A site's number counts its element's sites in the structure's order.", "The gradients are those of the magnetic state, whose order, uneven filling of the orbitals or slight distortion can give a site a gradient or an asymmetry that the structure's symmetry forbids. Where it makes a site's atoms differ, the largest is given. An NQR line leaves out the hyperfine field of that order, which would split it."], "caution": "Some of these results are doubtful; see the notes after them.", "structure": {"cell": {"a": 5.416, "b": 4.279, "c": 8.23}, "sites": [["Ti", "4c", 0.1069, 0.25, 0.1929], ["Ti", "4c", 0.1547, 0.25, 0.5379], ["Ge", "4c", 0.184, 0.25, 0.864]], "relaxed_in": "r²SCAN", "starting_structure": "a calculated one from the Open Quantum Materials Database"}, "values": {"sites": {"Ti1": {"Vzz_1e21_V_per_m2": -1.85, "asymmetry": 0.04, "Vzz_axis": "towards a neighbouring Ti", "isotope": "49Ti", "quadrupole_coupling_size_MHz": 11.1, "highest_NQR_line_MHz": 2.37}, "Ti2": {"Vzz_1e21_V_per_m2": 2.08, "asymmetry": 0.59, "Vzz_axis": "towards a neighbouring Ge", "isotope": "49Ti", "quadrupole_coupling_size_MHz": 12.5, "highest_NQR_line_MHz": 2.57}, "Ge": {"Vzz_1e21_V_per_m2": 6.1, "asymmetry": 0.1, "isotope": "73Ge", "quadrupole_coupling_size_MHz": 28.9, "highest_NQR_line_MHz": 4.82}}}, "ground_state": {"method": "r²SCAN", "program": "dft", "energy_above_hull_meV_per_atom": 68, "magnetic_order": "antiferromagnetic", "kind_of_order_is_decided_in_this_method": false}, "notes_on_the_results": {"notes": ["At Ge, a coarser mesh of k-points may change the gradient by up to a quarter, or by 0.04 × 10²¹ V/m² where it is small.", "The remaining notes are on the crystal's structure and ground state.", "The crystal lies 68 meV per atom above another structure of this formula, one from Alexandria in space group P-62m.", "The magnetic order is undecided, since the lowest states are too close to rank with confidence. DFT often gives a metal weak moments that the real one lacks, so this one's may not be real."]}, "run_times": {"this_property": ["r²SCAN single point with electric field gradients, 2 runs (12 atoms, spin-polarised): 66 s (480 k-points) and 2.1 min (972 k-points) on 16 vCPUs (AMD EPYC)."]}}